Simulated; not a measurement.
{"formula": "TlMnCl3", "space_group": "Pm-3m", "property": "relaxed structure and ground state", "method": {"name": "optB86b-vdW", "program": "VASP 6.6.1", "in_general": "The crystal is relaxed with density functional theory in VASP, a plane-wave PAW code, using optB86b-vdW, a nonlocal van der Waals functional, with spin. DFT starts from a learned potential's guess (PET-MAD or PET-OMat) where that lies near the starting structure, and from the starting structure too where the guess goes far. A few collinear magnetic orders are tried wherever a moment survives, and the relaxation keeps the starting symmetry unless such an order lowers it. All this is at 0 K, for perfectly ordered crystals, without zero-point energy, spin–orbit coupling or a Hubbard U. VASP gives the energies, forces and stresses, and our own optimiser moves the atoms and the cell, with the stress corrected for the finite cutoff.", "caveats": ["Spin–orbit coupling, which is left out, may narrow this gap. In our tests on 202 insulators with thallium, pooled over methods from PBE and r²SCAN to hybrids and G₀W₀, it took 0.15 eV off the gap in the median, and up to 1.0.", "This functional's exchange is a GGA's, which makes a magnetic insulator's gap far too narrow, or closes it. In our test rev-vdW-DF2 gave NiCl₂ 1.0 eV, where HSE06 gave 4.2."]}, "notes": ["This functional's exchange is a GGA's, which makes a magnetic insulator's gap far too narrow, or closes it. In our test rev-vdW-DF2 gave NiCl₂ 1.0 eV, where HSE06 gave 4.2."], "values": {"volume_Å3_per_atom": 24.44, "density_g_per_cm3": 4.97, "formation_energy_eV_per_atom": -1.241, "band_gap_eV": 2.39, "least_direct_gap_eV": 2.39, "magnetic_order": "antiferromagnetic", "net_spin_moment_μB_per_formula_unit": 0.0, "largest_atomic_spin_moment_μB": 4.21}, "structure": {"cell": {"a": 4.963}, "sites": [["Tl", "1a", 0, 0, 0], ["Mn", "1b", 0.5, 0.5, 0.5], ["Cl", "3c", 0, 0.5, 0.5]], "relaxed_in": "optB86b-vdW", "starting_structure": "a calculated one from the Materials Project", "before_relaxation": {"space_group": "Pm-3m", "cell": {"a": 5.069}, "sites": [["Tl", "1a", 0, 0, 0], ["Mn", "1b", 0.5, 0.5, 0.5], ["Cl", "3c", 0, 0.5, 0.5]]}}, "notes_on_the_results": {"notes": ["Relaxed TlMnCl₃: space group Pm-3m, 5 atoms in the primitive cell, 24.44 Å³ per atom, 4.97 g/cm³", "Neighbours: Tl has 12 Cl at 3.51 Å [TlCl₁₂ cuboctahedron]. Mn has 6 Cl at 2.48 Å [MnCl₆ octahedron]. Cl has 2 Mn at 2.48 Å (180° apart) and 4 Tl at 3.51 Å.", "Formation energy: −1.241 eV per atom, from hcp Tl (space group P6_3/mmc), antiferromagnetic γ-Mn (space group I4/mmm, not its usual form) and Cl₂ molecules.", "Magnetism: antiferromagnetic, with no net moment. Spins are opposed in all of the Mn–Mn pairs at 4.96 Å and in none at 7.02 Å. The spins form alternating (111) layers, 2.9 Å apart. The pairs that Cl bridges at over 140° are Mn–Cl–Mn at 4.96 Å (180°), all opposed. The moments within atomic spheres, whose radii are about 0.4 of each atom's shortest bond and so grow with it, are Mn ±4.21 μB.", "This is the lowest state found from four collinear starts. On the structure relaxed from parallel spins, rougher runs with fewer k-points give the states these energies in meV per Mn, by the share of Mn–Mn pairs that are opposed: this order (all at 4.99 Å), −121; 2/3 at 4.99 Å, −89; 1/3 at 4.99 Å, −49; parallel, 0. With each relaxed and with the full k-points, this state lies 127 meV per Mn below parallel spins.", "Band gap (optB86b-vdW): 2.39 eV, direct. That is in the zone of the magnetic cell, which is twice as large as the crystal's primitive cell and folds its bands. Spin–orbit coupling, which is left out, may narrow this gap. In our tests on 202 insulators with thallium, pooled over methods from PBE and r²SCAN to hybrids and G₀W₀, it took 0.15 eV off the gap in the median, and up to 1.0."]}, "run_times": {"this_calculation": ["The learned potential PET-OMat, first guess at the structure, which DFT may not use (5 atoms): 7 s on 4 vCPUs (AMD EPYC).", "VASP, optB86b-vdW single point, 5 runs (spin-polarised, light settings): from 20 s (5 atoms, 54 k-points) to 43 s (10 atoms, 16 k-points) on 16 vCPUs, summing to 2.7 min.", "The learned potential PET-OMat, finite-difference Hessian to precondition DFT's relaxation, 5 runs: from 8 s (5 atoms) to 10 s (10 atoms) on 4 vCPUs (AMD EPYC), summing to 43 s.", "VASP, optB86b-vdW relaxation, 5 runs (spin-polarised, 3 steps): from 71 s (5 atoms, 5×5×5 k-mesh) to 3.0 min (10 atoms, 5×5×5 k-mesh) on 16 vCPUs (AMD EPYC), summing to 10 min.", "VASP, optB86b-vdW single point with band energies (10 atoms, 5×5×5 k-mesh, bands at 24 k-points, spin-polarised): 2.8 min on 16 vCPUs (AMD EPYC).", "Together these used 4.2 vCPU-hours."]}}